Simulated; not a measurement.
{"formula": "Ag2Co3(P2O7)2", "space_group": "P-1", "property": "magnetic ordering temperature, exchange couplings and magnons", "method": {"name": "r²SCAN+U (U = 2.3 eV on Co) fit to collinear orders' energies, with a classical Monte Carlo", "program": "The DFT code and UppASD 6.0.2", "known_error": "On oxides and fluorides with a U it was mostly too low, and came within a quarter of the measured ordering temperature for 7 of 9 in our first test but only 1 of 11 in a second, where it gave 0.1 to 2 times the measured one, and it was far too high for a ferromagnetic iodide."}, "notes": ["These values belong to the calculated collinear order, which may well not be the real one, and another order would have others.", "The couplings are from the energies of collinear orders, with the relaxed crystal held. 63 runs were made, in cells of up to 92 atoms. The k-meshes have 12 to 24 points.", "The model leaves out anisotropy, which can hold a collinear order against a small gain.", "The Curie–Weiss temperature is much rougher than an ordering temperature, and can have the wrong sign where couplings compete.", "A coupling's neighbours are the number of such pairs that an atom of its first site has, on average.", "With the same couplings, quantum spins S would have mean-field and Curie–Weiss temperatures (S + 1)/S times as large as these classical ones.", "With a U the couplings and magnons may still be too strong. Classical spins order too low, which can hide that in the temperature.", "An element's sites are numbered as they come in the structure.", "The remaining notes are on the crystal's structure and ground state.", "In our tests on oxides, the gap in r²SCAN with a U missed measured ones by 0.5 eV on average, and was about as often too wide as too narrow.", "r²SCAN+U can choose the wrong magnetic order, or give one to a crystal that really has none."], "caution": "Some of these results are doubtful; see the notes after them.", "values": {"neel_temperature_K": null, "mean_field_temperature_K": null, "curie_weiss_temperature_K": -1.6, "model_keeps_the_order": false, "magnon_bandwidth_meV": null, "mean_spins_with_what_they_induce_μB": {"Co1": 3.0, "Co2": 3.0, "Co3": 3.0}, "chief_couplings": [{"pair": "Co2–Co3", "distance_Å": 3.14, "neighbours": 1, "spins": "parallel", "J_meV": 1.22}, {"pair": "Co2–Co3", "distance_Å": 3.26, "neighbours": 1, "spins": "parallel", "J_meV": 1.5}, {"pair": "Co2–Co3", "distance_Å": 5.47, "neighbours": 1, "spins": "opposed", "J_meV": 0.05}, {"pair": "Co2–Co3", "distance_Å": 6.32, "neighbours": 1, "spins": "opposed", "J_meV": -0.46}, {"pair": "Co1–Co3", "distance_Å": 3.32, "neighbours": 1, "spins": "opposed", "J_meV": 0.38}, {"pair": "Co1–Co3", "distance_Å": 5.38, "neighbours": 1, "spins": "opposed", "J_meV": -0.62}, {"pair": "Co1–Co3", "distance_Å": 5.38, "neighbours": 1, "spins": "opposed", "J_meV": -0.29}, {"pair": "Co2–Co2", "distance_Å": 4.06, "neighbours": 1, "spins": "opposed", "J_meV": -0.04}, {"pair": "Co2–Co2", "distance_Å": 5.01, "neighbours": 1, "spins": "opposed", "J_meV": -0.04}, {"pair": "Co2–Co2", "distance_Å": 5.11, "neighbours": 1, "spins": "opposed", "J_meV": -0.91}, {"pair": "Co2–Co2", "distance_Å": 6.42, "neighbours": 2, "spins": "parallel", "J_meV": -0.38}, {"pair": "Co1–Co2", "distance_Å": 4.32, "neighbours": 1, "spins": "opposed", "J_meV": -0.02}, {"pair": "Co1–Co2", "distance_Å": 6.18, "neighbours": 1, "spins": "opposed", "J_meV": -0.02}, {"pair": "Co1–Co2", "distance_Å": 6.63, "neighbours": 1, "spins": "opposed", "J_meV": -0.69}, {"pair": "Co1–Co1", "distance_Å": 5.33, "neighbours": 2, "spins": "parallel", "J_meV": -0.12}, {"pair": "Co1–Co1", "distance_Å": 6.42, "neighbours": 2, "spins": "parallel", "J_meV": -0.06}, {"pair": "Co3–Co3", "distance_Å": 5.46, "neighbours": 1, "spins": "opposed", "J_meV": -0.34}, {"pair": "Co3–Co3", "distance_Å": 6.42, "neighbours": 2, "spins": "parallel", "J_meV": -0.46}]}, "structure": {"cell": {"a": 5.326, "b": 6.421, "c": 16.422, "alpha": 81.02, "beta": 81.14, "gamma": 72.78}, "sites": [["Ag", "2i", 0.1067, 0.2689, 0.4767], ["Ag", "2i", 0.4052, 0.7309, 0.6315], ["Co", "2i", 0.0263, 0.6393, 0.3011], ["Co", "2i", 0.2015, 0.2824, 0.0872], ["Co", "2i", 0.2336, 0.9581, 0.841], ["P", "2i", 0.1791, 0.1031, 0.2793], ["P", "2i", 0.2932, 0.7818, 0.0418], ["P", "2i", 0.3622, 0.4261, 0.8248], ["P", "2i", 0.4217, 0.761, 0.4138], ["O", "2i", 0.0175, 0.0239, 0.727], ["O", "2i", 0.0397, 0.3073, 0.3226], ["O", "2i", 0.1192, 0.9855, 0.0809], ["O", "2i", 0.1588, 0.6029, 0.0499], ["O", "2i", 0.1742, 0.6494, 0.8438], ["O", "2i", 0.2134, 0.2849, 0.7959], ["O", "2i", 0.2816, 0.3463, 0.593], ["O", "2i", 0.2605, 0.613, 0.3977], ["O", "2i", 0.3066, 0.8678, 0.4927], ["O", "2i", 0.351, 0.1411, 0.1988], ["O", "2i", 0.3957, 0.5519, 0.2317], ["O", "2i", 0.3957, 0.9577, 0.3383], ["O", "2i", 0.4098, 0.8417, 0.9531], ["O", "2i", 0.4427, 0.3009, 0.9131]], "relaxed_in": "r²SCAN+U (U = 2.3 eV on Co)", "starting_structure": "a measured one from the Crystallography Open Database"}, "ground_state": {"method": "r²SCAN+U", "program": "dft", "energy_above_hull_meV_per_atom": 0, "magnetic_order": "antiferromagnetic", "kind_of_order_is_decided_in_this_method": false}, "notes_on_the_results": {"notes": ["They are fitted to E = −Σ J e·e over pairs of unit vectors, so a positive J favours parallel spins. There are 35 couplings, out to 7.4 Å, which take in those of longer bonds. Of the couplings, 17 are too small to tell from none, and taken as none. The fit has no separate term for 2 bonds within that reach. The fit misses the energies by 0.02 meV per spin, where those energies span 2.9 meV per spin. One of the orders lies 0.17 meV per spin below the calculated order.", "All of one atom's couplings add up to: Co1 +0.89, Co2 +4.11, Co3 +3.08 meV. In such a sum each counts as positive where it favours this order. In the model, parallel spins lie 1.6 meV per spin above this order, with the structure held.", "Cooled in UppASD, the model ends in a spiral or canted state, 0.24 meV per spin below this order. That gain is 15.1% of the cooled state's energy. In that state the Co3–Co3 pairs at 6.42 Å that are parallel in this order have a mean cosine of −0.77, and the Co2–Co2 pairs at 6.42 Å that are parallel in this order have a mean cosine of −0.74.", "In a classical Monte Carlo (UppASD) the cooled state orders at 4.8 K, against 15 K in mean field. Since that state isn't the collinear order that was calculated, neither of its temperatures is given as a value. In one direction its order has next to no stiffness, since its layers or chains are hardly coupled or since couplings cancel, and a lone layer or chain of such spins never quite orders. So the Monte Carlo's figure is only an estimate: the temperature at which the order spreads across the finite sample that was simulated, or across one of its layers. Whether and where the real crystal orders would depend on its anisotropy and on quantum fluctuations, which are left out.", "The remaining notes are on the crystal's structure and ground state.", "The magnetic order is undecided, since the lowest states are too close to rank with confidence."]}, "run_times": {"this_property": ["r²SCAN+U single point, 63 runs (spin-polarised): from 29 s (46 atoms, 24 k-points) to 3.0 min (92 atoms, 12 k-points) on 16 vCPUs (AMD EPYC), summing to 75 min.", "UppASD, classical Heisenberg Monte Carlo temperature scan with the model's ground state (6 spins and 32 couplings per cell, supercells of some thousands of spins): 98 s on 16 vCPUs (AMD EPYC).", "Together these used 21 vCPU-hours."]}}